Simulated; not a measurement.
{"formula": "ZrRhP", "space_group": "Pnma", "property": "a calculation that gave no result", "of": {"calculation": "a search for hops in a learned potential", "settings": {"ion": "P", "by": "vacancy"}}, "method": {"name": "a search for hops in a learned potential, for the crystal as relaxed in r²SCAN", "program": "UPET 0.3.1, and the DFT code"}, "caution": "The crystal's structure or ground state is in some doubt; see the notes after the results.", "structure": {"cell": {"a": 6.517, "b": 3.799, "c": 7.407}, "sites": [["Zr", "4c", 0.0267, 0.25, 0.1807], ["Rh", "4c", 0.1436, 0.25, 0.5626], ["P", "4c", 0.2605, 0.25, 0.878]], "relaxed_in": "r²SCAN", "starting_structure": "a calculated one from the Materials Project"}, "ground_state": {"method": "r²SCAN", "program": "dft", "energy_above_hull_meV_per_atom": 0, "magnetic_order": "none"}, "notes_on_the_results": {"notes": ["No barrier is given for P by vacancies, since the lowest path that was found between P's own sites needs a hop of 3.77 Å, while Rh's lie 2.42 Å from them, so that a cycle of jumps through those, which isn't tried, may be lower. So DFT had no sound path to calculate. The search ran in the learned potential PET-MAD, in a supercell of 48 atoms that repeats every 9.9 Å, with the crystal's lattice held. The vacancy and its saddles were then relaxed again in a cell of 288 atoms (16.8 Å), whose energies are given. Energies are counted from the vacancy's lowest form. The lowest hop is one of 3.77 Å along ⟨201⟩, with its saddle at 3.52 eV. Of 6 candidate hops, 1 was followed to a saddle. As the potential relaxes them, without DFT, the hops that it followed to a saddle cross the crystal along a at 3.52 eV, which fails a check and may be far off. That figure doesn't count as a value. Every barrier, place, length and energy here, but the perfect crystal's, comes from structures that the learned potential relaxed and DFT didn't. Within one search, any second potential only recalculates the energies, with no atom moved, and its figures aren't given here.", "The remaining notes are on the crystal's structure and ground state.", "The ground state's bands, in r²SCAN, touch or overlap only slightly, and that functional can close a real gap."]}, "run_times": {"this_calculation": ["The learned potential PET-MAD, relaxations and nudged elastic bands for a vacancy's hops, then single points of the smaller cell in PET-OMat (47 atoms, at least 1 path, minima and saddles relaxed again with 287 atoms): 98 s on 16 vCPUs (AMD EPYC)."]}}